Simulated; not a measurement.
{"formula": "C2H8BiGeNS4", "space_group": "P2_1", "property": "vacancy", "of": {"defect": "H vacancy", "charge": 0}, "method": {"name": "r²SCAN+rVV10 supercell, relaxed in a fixed cell", "program": "dft", "known_error": "In 25 pure metals the vacancy's energy was 0.3 eV from the measured one on average and up to 1.1 eV off, and five vacancies other than O's in compounds with a gap were 0.2 to 1.1 eV too low; no alloy or metallic compound was checked, and of magnetic compounds only two oxides, whose O vacancies were 0.3 and 0.9 eV too high."}, "notes": ["Only the neutral defect was calculated, though in a crystal with a gap a charged one may cost less.", "An element's sites are numbered in the order in which the structure lists them.", "The values leave out spin–orbit coupling.", "The remaining notes are on the crystal's structure and ground state.", "Without spin–orbit coupling, the gap in r²SCAN+rVV10 of a compound of Pb, Bi or Po can be far wider than the real one, as it is in PbTe and Bi₂Te₃.", "With spin–orbit coupling a gap in r²SCAN+rVV10 is usually too narrow, so it needn't be nearer the real one than the gap without."], "values": {"formation_energy_with_its_atom_put_in_its_element_eV": null, "element_as": null, "change_of_net_moment_muB": null}, "structure": {"cell": {"a": 6.663, "b": 6.853, "c": 10.616, "beta": 106.26}, "sites": [["N", "2a", 0.1873, -0.0084, 0.3591], ["H", "2a", -0.0143, 0.1968, 0.4054], ["H", "2a", 0.033, 0.4556, 0.5349], ["H", "2a", 0.1404, 0.5113, 0.7052], ["H", "2a", 0.1743, 0.8492, 0.3222], ["H", "2a", 0.2176, 0.0811, 0.2882], ["H", "2a", 0.3656, 0.1456, 0.5241], ["H", "2a", 0.3506, 0.8899, 0.5471], ["H", "2a", 0.5104, -0.0158, 0.4507], ["Bi", "2a", 0.2644, 0.0789, 0.958], ["Ge", "2a", 0.2843, 0.5006, 0.1564], ["C", "2a", 0.0152, 0.5421, 0.617], ["C", "2a", 0.3664, 1.0033, 0.4786], ["S", "2a", 0.073, 0.5396, 0.2798], ["S", "2a", 0.0939, 0.4411, 0.9493], ["S", "2a", 0.4827, 0.2393, 0.1978], ["S", "2a", 0.4888, 0.7587, 0.1698]], "relaxed_in": "r²SCAN+rVV10", "starting_structure": "a calculated one from the Materials Project"}, "ground_state": {"method": "r²SCAN+rVV10", "program": "dft", "energy_above_hull_meV_per_atom": 24, "magnetic_order": "none"}, "notes_on_the_results": {"notes": ["Its energy isn't settled. Of the 100 atoms over 5.1 Å away, it moves 4 by more than the 0.5 Å that is allowed. The largest such move is H's 0.55 Å, so the supercell may be too small for it, or the crystal unstable. In a supercell of 136 atoms that repeats every 12.8 Å, the calculation gave 2.00 eV for the vacancy on H5, against H₂ molecules. The vacancy is set against the supercell relaxed without it, which lies 0.03 eV under the undistorted crystal. The cell's net moment changed by 1.00 μB. A lone vacancy's energy in this crystal may be very different, so nothing here counts as a value. A learned potential (PET-OMat) gave DFT its first guess."]}, "run_times": {"this_property": ["The learned potential PET-OMat, relaxations of a supercell with a vacancy (135 atoms, 8 defect positions): 10 min on 16 vCPUs (AMD EPYC).", "r²SCAN+rVV10 relaxation in a fixed cell, 11 runs (4 k-points): from 46 s (136 atoms, 8 steps) to 1.9 min (135 atoms, spin-polarised, 8 steps) on 16 vCPUs (AMD EPYC), summing to 15 min.", "r²SCAN+rVV10 single point, 18 runs: from 14 s (34 atoms, 48 k-points) to 89 s (135 atoms, 4 k-points, spin-polarised) on 16 vCPUs, summing to 16 min.", "r²SCAN+rVV10 single point (34 atoms, 16 k-points): 18 s on 4 vCPUs (AMD EPYC).", "Together these used 11 vCPU-hours.", "Its runs, timed or not, include those on the perfect crystal, but not any shared ones behind its element's energy."]}}